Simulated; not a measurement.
{"formula": "ZnAl2B28", "space_group": "P1", "property": "orbital make-up of the electronic states", "method": {"name": "r²SCAN, with Löwdin's projections of the states", "program": "our DFT code", "known_error": "In our tests on 61 crystals, our DFT code and VASP agreed within 0.05 eV on a centre and 1 point on a share nine times in ten, but another choice of orbitals often changes a share by 10 to 60% of itself, and typically moves a centre by 0.1 eV, or by 0.3 for an early metal's d and 0.7 for a metal's p."}, "notes": ["Our DFT code projects the states on free atoms' orbitals, made orthogonal by Löwdin's method, and our own script averages over energy, so counts and shares are approximate.", "A shell's centre is the mean energy of the middle 80% of its filled states, over all its element's atoms, and its marks are the means around their 10% and 90% points. Its count includes its share of the bonds, so a formally empty shell has one too.", "In our tests against measurement (in arXiv:1505.05245 and arXiv:2007.11150), r²SCAN put the d states of Zn and Cd 1.6 to 3.2 eV too high.", "Energies are from the valence-band top, and states are counted down to −17 eV. A shell may have gaps between its marks, so its centre is a mean and needn't be a level. Weight in a distant band can pull a mark far out, and the centre too.", "The shares of the highest filled and the lowest empty state are means over any states that are degenerate with them. Those within 0.3 eV can differ, since a flatter band nearby can outweigh that state."], "caution": "Some of these results are doubtful; see the notes after them.", "structure": {"cell": {"a": 7.149, "b": 7.157, "c": 10.94, "alpha": 102.21, "beta": 101.45, "gamma": 111.52}, "sites": [["Zn", "1a", -0.0017, -0.0049, -0.0004], ["Zn", "1a", 0.221, 0.5614, 0.3164], ["Al", "1a", 0.5534, 0.2108, 0.6353], ["Al", "1a", 0.5727, 0.4926, 0.9044], ["Al", "1a", 0.6101, 0.792, 0.1664], ["Al", "1a", 0.9356, 0.5506, 0.5933], ["B", "1a", 0.1855, 0.2798, 0.4456], ["B", "1a", 0.1862, 0.1252, 0.289], ["B", "1a", 0.1877, 0.7792, 0.9471], ["B", "1a", 0.1876, 0.6219, 0.7904], ["B", "1a", 0.2078, 0.1363, 0.5639], ["B", "1a", 0.2097, 0.383, 0.8153], ["B", "1a", 0.2108, 0.6326, 0.0647], ["B", "1a", 0.2161, 0.8916, 0.3153], ["B", "1a", 0.2249, 0.394, 0.9831], ["B", "1a", 0.2311, 0.9004, 0.4836], ["B", "1a", 0.3475, 0.14, 0.4394], ["B", "1a", 0.3441, 0.6355, 0.9437], ["B", "1a", 0.3553, 0.2991, 0.7248], ["B", "1a", 0.3578, 0.0451, 0.0406], ["B", "1a", 0.356, 0.6994, 0.6933], ["B", "1a", 0.3554, 0.7989, 0.2247], ["B", "1a", 0.3586, 0.2029, 0.1978], ["B", "1a", 0.3588, 0.5456, 0.5398], ["B", "1a", 0.393, 0.3113, 0.0667], ["B", "1a", 0.3991, 0.8162, 0.5673], ["B", "1a", 0.495, 0.0405, 0.1959], ["B", "1a", 0.499, 0.5384, 0.6934], ["B", "1a", 0.549, 0.2133, 0.9846], ["B", "1a", 0.5559, 0.6982, 0.3258], ["B", "1a", 0.552, 0.4642, 0.2344], ["B", "1a", 0.5529, 0.9631, 0.7365], ["B", "1a", 0.5551, 0.1981, 0.8238], ["B", "1a", 0.5577, 0.7201, 0.4864], ["B", "1a", 0.6171, 0.5483, 0.5658], ["B", "1a", 0.6192, 0.0471, 0.0656], ["B", "1a", 0.6185, 0.7934, 0.8147], ["B", "1a", 0.6225, 0.2942, 0.3152], ["B", "1a", 0.6236, 0.3122, 0.4754], ["B", "1a", 0.6195, 0.8115, 0.9761], ["B", "1a", 0.6756, 0.4692, 0.1083], ["B", "1a", 0.6812, 0.9744, 0.6068], ["B", "1a", 0.7767, 0.1959, 0.2339], ["B", "1a", 0.7803, 0.7021, 0.7341], ["B", "1a", 0.8166, 0.2142, 0.5729], ["B", "1a", 0.8137, 0.3061, 0.1024], ["B", "1a", 0.8159, 0.4635, 0.2597], ["B", "1a", 0.8145, 0.967, 0.7623], ["B", "1a", 0.8162, 0.8123, 0.6056], ["B", "1a", 0.82, 0.715, 0.0749], ["B", "1a", 0.8269, 0.3747, 0.8569], ["B", "1a", 0.8264, 0.874, 0.362], ["B", "1a", 0.9442, 0.1133, 0.3181], ["B", "1a", 0.9497, 0.6162, 0.8177], ["B", "1a", 0.9583, 0.1241, 0.4848], ["B", "1a", 0.9628, 0.6223, 0.9848], ["B", "1a", 0.962, 0.3723, 0.7379], ["B", "1a", 0.9657, 0.8775, 0.239], ["B", "1a", 0.9837, 0.3853, 0.0102], ["B", "1a", 0.9854, 0.2295, 0.8558], ["B", "1a", 0.9883, 0.7316, 0.3535], ["B", "1a", 0.9905, 0.8848, 0.5109]], "relaxed_in": "r²SCAN", "starting_structure": "a guess, made by putting other elements into another crystal's structure, and relaxing or resizing it with learned potentials"}, "values": {"filled_shells": {"Zn 3d": {"electrons_per_atom": 10.0, "centre_eV": -7.56, "lower_mark_eV": -8.2, "upper_mark_eV": -6.6}, "Al 3p": {"electrons_per_atom": 1.3, "centre_eV": -7.82, "lower_mark_eV": -13.6, "upper_mark_eV": -2.6}, "B 2p": {"electrons_per_atom": 2.4, "centre_eV": -5.0, "lower_mark_eV": -11.3, "upper_mark_eV": -1.2}}, "shares_within_0.3_eV_of_the_valence_band_top_percent": {"B 2p": 92, "Al 3p": 1, "Zn 3d": 1, "the rest": 6}, "shares_within_0.3_eV_of_the_conduction_band_bottom_percent": {"B 2p": 50, "Al 3p": 10, "the rest": 40}, "shares_of_the_highest_filled_state_percent": {"B 2p": 94, "Al 3p": 2, "Zn 3d": 1, "the rest": 4}, "shares_of_the_lowest_empty_state_percent": {"B 2p": 52, "Al 3p": 11, "the rest": 36}}, "ground_state": {"method": "r²SCAN", "program": "our DFT code", "energy_above_hull_meV_per_atom": 0, "magnetic_order": "none"}, "notes_on_the_results": {"notes": ["The rest of the states lies in shells that aren't named, such as most elements' outer s, or in no orbital, as between the atoms. At the conduction-band bottom it is so large that the named shells are a poor description. Most metals' empty p shells aren't projected on, so their neighbours' counts and shares take in part of that weight.", "The remaining notes are on the crystal's structure and ground state.", "At its size, the gap in r²SCAN is typically 20 to 40% too narrow, by our tests, and can be under half the real one."]}, "run_times": {"this_property": ["Our DFT code, r²SCAN single point with density of states (62 atoms, 75 k-points, 486-point k-mesh for the density of states): 7.7 min on 16 vCPUs (AMD EPYC)."]}}